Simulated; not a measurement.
{"series": "On surfaces of Al₂O₃ that end in a halide, a metal atom takes 2 NMe₂ in exchange for the surface's halide", "what_changes": "the face or the site", "about": "These values are gathered from the members' own records, and the series may have further members that aren't given here. A pair of members is compared in the methods that have both. The methods disagree on it if two put it in opposite orders, each by more than any stated margin, and it's otherwise too close to tell if one is within that margin. Signs are counted likewise. A percentage is null where the mean size is within the margin. Agreement between methods doesn't show that they're right.", "quantities": [{"quantity": "the energy to take up the last ligand from its acid, in eV", "methods_and_checks": ["A model of a step in thermal atomic layer etching. Materials and reagents are varied systematically, so this pair needn't be a known or workable etch. Each value is the energy of its equation's right side less the left, so a large positive one is a very unfavourable step. What isn't in square brackets is a gas. Each gas is the one written molecule, though some would condense or form dimers, as those of Al and Ga do strongly. Plane-wave PAW DFT, with no zero-point terms. Learned potentials proposed the structures, r²SCAN+rVV10 converged them, and any other method is a single point on those. RPBE has no dispersion term, so can put a state that dispersion binds, as it does a large adsorbed molecule, far too high. This sort missed our check against the temperatures at which chlorosilanes and TiCl₄ begin to etch fluoride powders, which tests only an order. Over 17 cases, the energy of an atom's whole removal from one flat face in r²SCAN+rVV10 put 28 of 38 like pairs (74%) in the measured order, where the mark was 75% and chance gives 50%. Those cases rest on seven slabs, and no other ligand or sort of surface was tested. With two or more ligands on the atom, one search alone can miss a far lower form. "], "members": [{"member": "amorphous Al₂O₃ with 7.2 F per nm²", "note": "[Al with 1 NMe₂] + HNMe₂ → [Al with 2 NMe₂] + HF. With 1 NMe₂, the Al atom has moved 3.0 Å from its site. With 2 NMe₂, the Al atom has moved 2.9 Å from its site. NMe₂ is dimethylamide. The whole face can rebuild to a lower form. Its own record lists a doubt.", "r²SCAN+rVV10": 1.07, "HSE06-D3(BJ)": 0.95, "rev-vdW-DF2": 1.01, "RPBE": 1.49, "ωB97M-V": 0.97}, {"member": "fluorinated α-Al₂O₃(0001), with 10.2 F per nm²", "note": "[Al with 1 NMe₂] + HNMe₂ → [Al with 2 NMe₂] + HF. It starts from a rebuilt surface, 0.97 eV below the prepared one in r²SCAN+rVV10, in which the Al atom has moved 5.5 Å and has 3 F and 3 O as neighbours. NMe₂ is dimethylamide. Its own record lists a doubt.", "r²SCAN+rVV10": 0.55, "HSE06-D3(BJ)": 0.38, "rev-vdW-DF2": 0.49, "RPBE": 1.08, "ωB97M-V": 0.43}, {"member": "fluorinated α-Al₂O₃(0001), with 15.3 F per nm²", "note": "[Al with 1 NMe₂] + HNMe₂ → [Al with 2 NMe₂] + HF. With 2 NMe₂, 1 of the surface's own O has changed site. That state's energy includes this, on which the methods can differ much. With 2 NMe₂, the Al atom has moved 2.7 Å from its site, and is already partly removed. NMe₂ is dimethylamide. By a learned potential, the surface with 2 NMe₂ on its Al atom and 2 F fewer is metastable by about 0.4 eV. Its own record lists a doubt.", "r²SCAN+rVV10": 2.7, "HSE06-D3(BJ)": 2.62, "rev-vdW-DF2": 2.27, "RPBE": 1.95, "ωB97M-V": 2.55}], "agreement": {"margin": 0.03, "all methods but RPBE": {"on_each_member's_sign": {"agree": 3, "disagree": 0}, "on_each_pair's_order": {"agree": 3, "disagree": 0}}, "all methods": {"on_each_member's_sign": {"agree": 3, "disagree": 0}, "on_each_pair's_order": {"agree": 3, "disagree": 0}}, "HSE06-D3(BJ) against r²SCAN+rVV10": {"on_each_member's_sign": {"agree": 3, "disagree": 0}, "on_each_pair's_order": {"agree": 3, "disagree": 0}, "mean_difference": -0.123, "mean_absolute_difference_as_percent_of_the_mean_size": 8.6, "mean_absolute_difference_in_changes_between_members_as_percent_of_their_mean_size": 4.2}, "rev-vdW-DF2 against r²SCAN+rVV10": {"on_each_member's_sign": {"agree": 3, "disagree": 0}, "on_each_pair's_order": {"agree": 3, "disagree": 0}, "mean_difference": -0.183, "mean_absolute_difference_as_percent_of_the_mean_size": 12.7, "mean_absolute_difference_in_changes_between_members_as_percent_of_their_mean_size": 17.2}, "ωB97M-V against r²SCAN+rVV10": {"on_each_member's_sign": {"agree": 3, "disagree": 0}, "on_each_pair's_order": {"agree": 3, "disagree": 0}, "mean_difference": -0.123, "mean_absolute_difference_as_percent_of_the_mean_size": 8.6, "mean_absolute_difference_in_changes_between_members_as_percent_of_their_mean_size": 2.3}, "RPBE against r²SCAN+rVV10": {"on_each_member's_sign": {"agree": 3, "disagree": 0}, "on_each_pair's_order": {"agree": 3, "disagree": 0}, "mean_difference": 0.0667, "mean_absolute_difference_as_percent_of_the_mean_size": 39.4, "mean_absolute_difference_in_changes_between_members_as_percent_of_their_mean_size": 59.5}}}, {"quantity": "the energy for the atom to leave with its ligands, in eV", "methods_and_checks": ["A model of a step in thermal atomic layer etching. Materials and reagents are varied systematically, so this pair needn't be a known or workable etch. Each value is the energy of its equation's right side less the left, so a large positive one is a very unfavourable step. What isn't in square brackets is a gas. Each gas is the one written molecule, though some would condense or form dimers, as those of Al and Ga do strongly. Plane-wave PAW DFT, with no zero-point terms. Learned potentials proposed the structures, r²SCAN+rVV10 converged them, and any other method is a single point on those. RPBE has no dispersion term, so can put a state that dispersion binds, as it does a large adsorbed molecule, far too high. This sort missed our check against the temperatures at which chlorosilanes and TiCl₄ begin to etch fluoride powders, which tests only an order. Over 17 cases, the energy of an atom's whole removal from one flat face in r²SCAN+rVV10 put 28 of 38 like pairs (74%) in the measured order, where the mark was 75% and chance gives 50%. Those cases rest on seven slabs, and no other ligand or sort of surface was tested. With two or more ligands on the atom, one search alone can miss a far lower form. "], "members": [{"member": "amorphous Al₂O₃ with 7.2 F per nm²", "note": "[Al with 2 NMe₂] → [vacancy] + AlF(NMe₂)₂. With 2 NMe₂, the Al atom has moved 2.9 Å from its site. The whole face can rebuild to a lower form. Its own record lists a doubt.", "r²SCAN+rVV10": 3.68, "HSE06-D3(BJ)": 3.65, "rev-vdW-DF2": 3.32, "RPBE": 1.77, "ωB97M-V": 3.76}, {"member": "fluorinated α-Al₂O₃(0001), with 10.2 F per nm²", "note": "[Al with 2 NMe₂] → [vacancy] + AlF(NMe₂)₂. It starts from a rebuilt surface, 0.97 eV below the prepared one in r²SCAN+rVV10, in which the Al atom has moved 5.5 Å and has 3 F and 3 O as neighbours. Its own record lists a doubt.", "r²SCAN+rVV10": 6.0, "HSE06-D3(BJ)": 6.04, "rev-vdW-DF2": 5.44, "RPBE": 3.53, "ωB97M-V": 6.01}, {"member": "fluorinated α-Al₂O₃(0001), with 15.3 F per nm²", "note": "[Al with 2 NMe₂] → [vacancy] + AlF(NMe₂)₂. With 2 NMe₂, 1 of the surface's own O has changed site. That state's energy includes this, on which the methods can differ much. With 2 NMe₂, the Al atom has moved 2.7 Å from its site, and is already partly removed. By a learned potential, the surface with 2 NMe₂ on its Al atom and 2 F fewer is metastable by about 0.4 eV. Its own record lists a doubt.", "r²SCAN+rVV10": 2.17, "HSE06-D3(BJ)": 2.04, "rev-vdW-DF2": 1.67, "RPBE": -0.18, "ωB97M-V": 2.2}], "agreement": {"margin": 0.03, "all methods but RPBE": {"on_each_member's_sign": {"agree": 3, "disagree": 0}, "on_each_pair's_order": {"agree": 3, "disagree": 0}}, "all methods": {"on_each_member's_sign": {"agree": 2, "disagree": 1}, "on_each_pair's_order": {"agree": 3, "disagree": 0}}, "HSE06-D3(BJ) against r²SCAN+rVV10": {"on_each_member's_sign": {"agree": 3, "disagree": 0}, "on_each_pair's_order": {"agree": 3, "disagree": 0}, "mean_difference": -0.04, "mean_absolute_difference_as_percent_of_the_mean_size": 1.7, "mean_absolute_difference_in_changes_between_members_as_percent_of_their_mean_size": 4.4}, "rev-vdW-DF2 against r²SCAN+rVV10": {"on_each_member's_sign": {"agree": 3, "disagree": 0}, "on_each_pair's_order": {"agree": 3, "disagree": 0}, "mean_difference": -0.473, "mean_absolute_difference_as_percent_of_the_mean_size": 12.0, "mean_absolute_difference_in_changes_between_members_as_percent_of_their_mean_size": 5.2}, "ωB97M-V against r²SCAN+rVV10": {"on_each_member's_sign": {"agree": 3, "disagree": 0}, "on_each_pair's_order": {"agree": 3, "disagree": 0}, "mean_difference": 0.04, "mean_absolute_difference_as_percent_of_the_mean_size": 1.0, "mean_absolute_difference_in_changes_between_members_as_percent_of_their_mean_size": 1.8}, "RPBE against r²SCAN+rVV10": {"on_each_member's_sign": {"agree": 2, "disagree": 1}, "on_each_pair's_order": {"agree": 3, "disagree": 0}, "mean_difference": -2.24, "mean_absolute_difference_as_percent_of_the_mean_size": 56.8, "mean_absolute_difference_in_changes_between_members_as_percent_of_their_mean_size": 14.6}}}, {"quantity": "the energy of the whole removal from this site, in eV", "methods_and_checks": ["A model of a step in thermal atomic layer etching. Materials and reagents are varied systematically, so this pair needn't be a known or workable etch. Each value is the energy of its equation's right side less the left, so a large positive one is a very unfavourable step. What isn't in square brackets is a gas. Each gas is the one written molecule, though some would condense or form dimers, as those of Al and Ga do strongly. Plane-wave PAW DFT, with no zero-point terms. Learned potentials proposed the structures, r²SCAN+rVV10 converged them, and any other method is a single point on those. RPBE has no dispersion term, so can put a state that dispersion binds, as it does a large adsorbed molecule, far too high. This sort missed our check against the temperatures at which chlorosilanes and TiCl₄ begin to etch fluoride powders, which tests only an order. Over 17 cases, the energy of an atom's whole removal from one flat face in r²SCAN+rVV10 put 28 of 38 like pairs (74%) in the measured order, where the mark was 75% and chance gives 50%. Those cases rest on seven slabs, and no other ligand or sort of surface was tested. With two or more ligands on the atom, one search alone can miss a far lower form. "], "members": [{"member": "amorphous Al₂O₃ with 7.2 F per nm²", "note": "[surface] + 2 HNMe₂ → [vacancy] + AlF(NMe₂)₂ + 2 HF. The whole face can rebuild to a lower form. Its own record lists a doubt.", "r²SCAN+rVV10": 5.33, "HSE06-D3(BJ)": 5.09, "rev-vdW-DF2": 4.67, "RPBE": 3.86, "ωB97M-V": 5.11}, {"member": "fluorinated α-Al₂O₃(0001), with 10.2 F per nm²", "note": "[surface] + 2 HNMe₂ → [vacancy] + AlF(NMe₂)₂ + 2 HF. It starts from a rebuilt surface, 0.97 eV below the prepared one in r²SCAN+rVV10, in which the Al atom has moved 5.5 Å and has 3 F and 3 O as neighbours. Its own record lists a doubt.", "r²SCAN+rVV10": 6.47, "HSE06-D3(BJ)": 6.17, "rev-vdW-DF2": 5.8, "RPBE": 4.97, "ωB97M-V": 6.25}, {"member": "fluorinated α-Al₂O₃(0001), with 15.3 F per nm²", "note": "[surface] + 2 HNMe₂ → [vacancy] + AlF(NMe₂)₂ + 2 HF. Its own record lists a doubt.", "r²SCAN+rVV10": 6.87, "HSE06-D3(BJ)": 6.48, "rev-vdW-DF2": 5.92, "RPBE": 4.55, "ωB97M-V": 6.62}], "agreement": {"margin": 0.03, "all methods but RPBE": {"on_each_member's_sign": {"agree": 3, "disagree": 0}, "on_each_pair's_order": {"agree": 3, "disagree": 0}}, "all methods": {"on_each_member's_sign": {"agree": 3, "disagree": 0}, "on_each_pair's_order": {"agree": 2, "disagree": 1}}, "HSE06-D3(BJ) against r²SCAN+rVV10": {"on_each_member's_sign": {"agree": 3, "disagree": 0}, "on_each_pair's_order": {"agree": 3, "disagree": 0}, "mean_difference": -0.31, "mean_absolute_difference_as_percent_of_the_mean_size": 5.0, "mean_absolute_difference_in_changes_between_members_as_percent_of_their_mean_size": 9.7}, "rev-vdW-DF2 against r²SCAN+rVV10": {"on_each_member's_sign": {"agree": 3, "disagree": 0}, "on_each_pair's_order": {"agree": 3, "disagree": 0}, "mean_difference": -0.76, "mean_absolute_difference_as_percent_of_the_mean_size": 12.2, "mean_absolute_difference_in_changes_between_members_as_percent_of_their_mean_size": 18.8}, "ωB97M-V against r²SCAN+rVV10": {"on_each_member's_sign": {"agree": 3, "disagree": 0}, "on_each_pair's_order": {"agree": 3, "disagree": 0}, "mean_difference": -0.23, "mean_absolute_difference_as_percent_of_the_mean_size": 3.7, "mean_absolute_difference_in_changes_between_members_as_percent_of_their_mean_size": 1.9}, "RPBE against r²SCAN+rVV10": {"on_each_member's_sign": {"agree": 3, "disagree": 0}, "on_each_pair's_order": {"agree": 2, "disagree": 1}, "mean_difference": -1.76, "mean_absolute_difference_as_percent_of_the_mean_size": 28.3, "mean_absolute_difference_in_changes_between_members_as_percent_of_their_mean_size": 55.2}}}, {"quantity": "the energy to take up the last ligand from another reagent, in eV", "methods_and_checks": ["A model of a step in thermal atomic layer etching. Materials and reagents are varied systematically, so this pair needn't be a known or workable etch. Each value is the energy of its equation's right side less the left, so a large positive one is a very unfavourable step. What isn't in square brackets is a gas. Each gas is the one written molecule, though some would condense or form dimers, as those of Al and Ga do strongly. Plane-wave PAW DFT, with no zero-point terms. Learned potentials proposed the structures, r²SCAN+rVV10 converged them, and any other method is a single point on those. RPBE has no dispersion term, so can put a state that dispersion binds, as it does a large adsorbed molecule, far too high. This sort missed our check against the temperatures at which chlorosilanes and TiCl₄ begin to etch fluoride powders, which tests only an order. Over 17 cases, the energy of an atom's whole removal from one flat face in r²SCAN+rVV10 put 28 of 38 like pairs (74%) in the measured order, where the mark was 75% and chance gives 50%. Those cases rest on seven slabs, and no other ligand or sort of surface was tested. With two or more ligands on the atom, one search alone can miss a far lower form. "], "members": [{"member": "amorphous Al₂O₃ with 7.2 F per nm²", "note": "[Al with 1 NMe₂] + Ga(NMe₂)₃ → [Al with 2 NMe₂] + GaF(NMe₂)₂. With 1 NMe₂, the Al atom has moved 3.0 Å from its site. With 2 NMe₂, the Al atom has moved 2.9 Å from its site. The whole face can rebuild to a lower form. Its own record lists a doubt.", "r²SCAN+rVV10": 0.33, "HSE06-D3(BJ)": 0.27, "rev-vdW-DF2": 0.31, "RPBE": 0.58, "ωB97M-V": 0.27}, {"member": "fluorinated α-Al₂O₃(0001), with 10.2 F per nm²", "note": "[Al with 1 NMe₂] + Ga(NMe₂)₃ → [Al with 2 NMe₂] + GaF(NMe₂)₂. It starts from a rebuilt surface, 0.97 eV below the prepared one in r²SCAN+rVV10, in which the Al atom has moved 5.5 Å and has 3 F and 3 O as neighbours. Its own record lists a doubt.", "r²SCAN+rVV10": -0.19, "HSE06-D3(BJ)": -0.3, "rev-vdW-DF2": -0.2, "RPBE": 0.17, "ωB97M-V": -0.27}, {"member": "fluorinated α-Al₂O₃(0001), with 15.3 F per nm²", "note": "[Al with 1 NMe₂] + Ga(NMe₂)₃ → [Al with 2 NMe₂] + GaF(NMe₂)₂. With 2 NMe₂, 1 of the surface's own O has changed site. That state's energy includes this, on which the methods can differ much. With 2 NMe₂, the Al atom has moved 2.7 Å from its site, and is already partly removed. By a learned potential, the surface with 2 NMe₂ on its Al atom and 2 F fewer is metastable by about 0.4 eV. Its own record lists a doubt.", "r²SCAN+rVV10": 1.96, "HSE06-D3(BJ)": 1.94, "rev-vdW-DF2": 1.58, "RPBE": 1.04, "ωB97M-V": 1.86}], "agreement": {"margin": 0.03, "all methods but RPBE": {"on_each_member's_sign": {"agree": 3, "disagree": 0}, "on_each_pair's_order": {"agree": 3, "disagree": 0}}, "all methods": {"on_each_member's_sign": {"agree": 2, "disagree": 1}, "on_each_pair's_order": {"agree": 3, "disagree": 0}}, "HSE06-D3(BJ) against r²SCAN+rVV10": {"on_each_member's_sign": {"agree": 3, "disagree": 0}, "on_each_pair's_order": {"agree": 3, "disagree": 0}, "mean_difference": -0.0633, "mean_absolute_difference_as_percent_of_the_mean_size": 7.7, "mean_absolute_difference_in_changes_between_members_as_percent_of_their_mean_size": 4.2}, "rev-vdW-DF2 against r²SCAN+rVV10": {"on_each_member's_sign": {"agree": 3, "disagree": 0}, "on_each_pair's_order": {"agree": 3, "disagree": 0}, "mean_difference": -0.137, "mean_absolute_difference_as_percent_of_the_mean_size": 16.5, "mean_absolute_difference_in_changes_between_members_as_percent_of_their_mean_size": 17.2}, "ωB97M-V against r²SCAN+rVV10": {"on_each_member's_sign": {"agree": 3, "disagree": 0}, "on_each_pair's_order": {"agree": 3, "disagree": 0}, "mean_difference": -0.08, "mean_absolute_difference_as_percent_of_the_mean_size": 9.7, "mean_absolute_difference_in_changes_between_members_as_percent_of_their_mean_size": 1.9}, "RPBE against r²SCAN+rVV10": {"on_each_member's_sign": {"agree": 2, "disagree": 1}, "on_each_pair's_order": {"agree": 3, "disagree": 0}, "mean_difference": -0.103, "mean_absolute_difference_as_percent_of_the_mean_size": 61.7, "mean_absolute_difference_in_changes_between_members_as_percent_of_their_mean_size": 59.5}}}, {"quantity": "the energy of the whole removal from this site by that reagent, in eV", "methods_and_checks": ["A model of a step in thermal atomic layer etching. Materials and reagents are varied systematically, so this pair needn't be a known or workable etch. Each value is the energy of its equation's right side less the left, so a large positive one is a very unfavourable step. What isn't in square brackets is a gas. Each gas is the one written molecule, though some would condense or form dimers, as those of Al and Ga do strongly. Plane-wave PAW DFT, with no zero-point terms. Learned potentials proposed the structures, r²SCAN+rVV10 converged them, and any other method is a single point on those. RPBE has no dispersion term, so can put a state that dispersion binds, as it does a large adsorbed molecule, far too high. This sort missed our check against the temperatures at which chlorosilanes and TiCl₄ begin to etch fluoride powders, which tests only an order. Over 17 cases, the energy of an atom's whole removal from one flat face in r²SCAN+rVV10 put 28 of 38 like pairs (74%) in the measured order, where the mark was 75% and chance gives 50%. Those cases rest on seven slabs, and no other ligand or sort of surface was tested. With two or more ligands on the atom, one search alone can miss a far lower form. "], "members": [{"member": "amorphous Al₂O₃ with 7.2 F per nm²", "note": "[surface] + 2 Ga(NMe₂)₃ → [vacancy] + AlF(NMe₂)₂ + 2 GaF(NMe₂)₂. The whole face can rebuild to a lower form. Its own record lists a doubt.", "r²SCAN+rVV10": 3.86, "HSE06-D3(BJ)": 3.73, "rev-vdW-DF2": 3.29, "RPBE": 2.03, "ωB97M-V": 3.71}, {"member": "fluorinated α-Al₂O₃(0001), with 10.2 F per nm²", "note": "[surface] + 2 Ga(NMe₂)₃ → [vacancy] + AlF(NMe₂)₂ + 2 GaF(NMe₂)₂. It starts from a rebuilt surface, 0.97 eV below the prepared one in r²SCAN+rVV10, in which the Al atom has moved 5.5 Å and has 3 F and 3 O as neighbours. Its own record lists a doubt.", "r²SCAN+rVV10": 5.0, "HSE06-D3(BJ)": 4.8, "rev-vdW-DF2": 4.41, "RPBE": 3.14, "ωB97M-V": 4.86}, {"member": "fluorinated α-Al₂O₃(0001), with 15.3 F per nm²", "note": "[surface] + 2 Ga(NMe₂)₃ → [vacancy] + AlF(NMe₂)₂ + 2 GaF(NMe₂)₂. Its own record lists a doubt.", "r²SCAN+rVV10": 5.4, "HSE06-D3(BJ)": 5.12, "rev-vdW-DF2": 4.53, "RPBE": 2.73, "ωB97M-V": 5.23}], "agreement": {"margin": 0.03, "all methods but RPBE": {"on_each_member's_sign": {"agree": 3, "disagree": 0}, "on_each_pair's_order": {"agree": 3, "disagree": 0}}, "all methods": {"on_each_member's_sign": {"agree": 3, "disagree": 0}, "on_each_pair's_order": {"agree": 2, "disagree": 1}}, "HSE06-D3(BJ) against r²SCAN+rVV10": {"on_each_member's_sign": {"agree": 3, "disagree": 0}, "on_each_pair's_order": {"agree": 3, "disagree": 0}, "mean_difference": -0.203, "mean_absolute_difference_as_percent_of_the_mean_size": 4.3, "mean_absolute_difference_in_changes_between_members_as_percent_of_their_mean_size": 9.7}, "rev-vdW-DF2 against r²SCAN+rVV10": {"on_each_member's_sign": {"agree": 3, "disagree": 0}, "on_each_pair's_order": {"agree": 3, "disagree": 0}, "mean_difference": -0.677, "mean_absolute_difference_as_percent_of_the_mean_size": 14.2, "mean_absolute_difference_in_changes_between_members_as_percent_of_their_mean_size": 19.5}, "ωB97M-V against r²SCAN+rVV10": {"on_each_member's_sign": {"agree": 3, "disagree": 0}, "on_each_pair's_order": {"agree": 3, "disagree": 0}, "mean_difference": -0.153, "mean_absolute_difference_as_percent_of_the_mean_size": 3.2, "mean_absolute_difference_in_changes_between_members_as_percent_of_their_mean_size": 1.9}, "RPBE against r²SCAN+rVV10": {"on_each_member's_sign": {"agree": 3, "disagree": 0}, "on_each_pair's_order": {"agree": 2, "disagree": 1}, "mean_difference": -2.12, "mean_absolute_difference_as_percent_of_the_mean_size": 44.6, "mean_absolute_difference_in_changes_between_members_as_percent_of_their_mean_size": 54.5}}}]}